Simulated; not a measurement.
{"series": "Ions by the loss of Br from IrCl₃₋ₙBrₙ, in the gas", "what_changes": "the number of Cl ligands that Br replaces, n", "about": "These values are gathered from the members' own records, and the series may have further members that aren't given here. A pair of members is compared in the methods that have both. The methods disagree on it if two put it in opposite orders, each by more than any stated margin, and it's otherwise too close to tell if one is within that margin. Signs are counted likewise. A percentage is null where the mean size is within the margin. Agreement between methods doesn't show that they're right.", "quantities": [{"quantity": "the threshold at 0 K of dissociative attachment, with the electron on what is lost, in eV", "methods_and_checks": ["A threshold is the least energy that an electron has to bring for the parts at rest, with no barrier or resonance calculated, and a negative one means that the step gives out energy. Single points in PySCF, in a triple-zeta basis with diffuse functions (quadruple zeta for CCSD(T)), on ωB97X-D3(BJ) structures, with a shared spin–orbit shift and, unless the value is vertical, zero-point energy. A member may never have been made. Each ion has the lowest form that any start reached. Other isomers weren't searched for, and may lie lower. Thresholds of attachment aren't checked against measurements."], "members": [{"member": "e⁻ + IrCl2Br → IrCl2 + Br⁻", "ωB97M-V": -1.42, "PBE0-D3(BJ)": -1.13, "r²SCAN-D4": -1.04, "B2GP-PLYP-D3(BJ)": -1.13, "CCSD(T)": -1.29}, {"member": "e⁻ + IrClBr2 → IrClBr + Br⁻", "ωB97M-V": -1.42, "PBE0-D3(BJ)": -1.11, "r²SCAN-D4": -1.02, "B2GP-PLYP-D3(BJ)": -1.09, "CCSD(T)": -1.27}, {"member": "e⁻ + IrBr3 → IrBr2 + Br⁻", "ωB97M-V": -1.41, "PBE0-D3(BJ)": -1.1, "r²SCAN-D4": -1.0, "B2GP-PLYP-D3(BJ)": -1.06, "CCSD(T)": -1.25}], "agreement": {"margin": 0.05, "all methods": {"on_each_member's_sign": {"agree": 3, "disagree": 0}, "on_each_pair's_order": {"agree": 0, "disagree": 0, "too_close_to_tell": 3}}, "PBE0-D3(BJ) against ωB97M-V": {"on_each_member's_sign": {"agree": 3, "disagree": 0}, "on_each_pair's_order": {"agree": 0, "disagree": 0, "too_close_to_tell": 3}, "mean_difference": 0.303, "mean_absolute_difference_as_percent_of_the_mean_size": 21.4, "mean_absolute_difference_in_changes_between_members_as_percent_of_their_mean_size": null}, "r²SCAN-D4 against ωB97M-V": {"on_each_member's_sign": {"agree": 3, "disagree": 0}, "on_each_pair's_order": {"agree": 0, "disagree": 0, "too_close_to_tell": 3}, "mean_difference": 0.397, "mean_absolute_difference_as_percent_of_the_mean_size": 28.0, "mean_absolute_difference_in_changes_between_members_as_percent_of_their_mean_size": null}, "B2GP-PLYP-D3(BJ) against ωB97M-V": {"on_each_member's_sign": {"agree": 3, "disagree": 0}, "on_each_pair's_order": {"agree": 0, "disagree": 0, "too_close_to_tell": 3}, "mean_difference": 0.323, "mean_absolute_difference_as_percent_of_the_mean_size": 22.8, "mean_absolute_difference_in_changes_between_members_as_percent_of_their_mean_size": null}, "CCSD(T) against ωB97M-V": {"on_each_member's_sign": {"agree": 3, "disagree": 0}, "on_each_pair's_order": {"agree": 0, "disagree": 0, "too_close_to_tell": 3}, "mean_difference": 0.147, "mean_absolute_difference_as_percent_of_the_mean_size": 10.4, "mean_absolute_difference_in_changes_between_members_as_percent_of_their_mean_size": null}}}, {"quantity": "the threshold at 0 K of dissociative ionisation, in eV", "methods_and_checks": ["A threshold is the least energy that an electron has to bring for the parts at rest, with no barrier or resonance calculated, and a negative one means that the step gives out energy. Single points in PySCF, in a triple-zeta basis with diffuse functions (quadruple zeta for CCSD(T)), on ωB97X-D3(BJ) structures, with a shared spin–orbit shift and, unless the value is vertical, zero-point energy. A member may never have been made. Each ion has the lowest form that any start reached. Other isomers weren't searched for, and may lie lower. The check that follows covers only the members that are marked as within it. On 16 measured thresholds of dissociative ionisation (of halomethanes, three hydrides and three carbonyls), ωB97M-V is off by a mean of 0.25 eV (2.1%), which passes the limit of 3% that was set beforehand, as do its trends."], "members": [{"member": "e⁻ + IrCl2Br → IrCl2⁺ + Br + 2 e⁻", "ωB97M-V": 11.88, "PBE0-D3(BJ)": 11.9, "r²SCAN-D4": 12.01, "B2GP-PLYP-D3(BJ)": 11.99, "CCSD(T)": 11.94}, {"member": "e⁻ + IrClBr2 → IrClBr⁺ + Br + 2 e⁻", "note": "The triplet of IrClBr⁺ lies too close to its quintet to be sure of its spin.", "ωB97M-V": 11.72, "PBE0-D3(BJ)": 11.74, "r²SCAN-D4": 11.84, "B2GP-PLYP-D3(BJ)": 11.82, "CCSD(T)": 11.79}, {"member": "e⁻ + IrBr3 → IrBr2⁺ + Br + 2 e⁻", "note": "The triplet of IrBr2⁺ lies too close to its quintet to be sure of its spin.", "ωB97M-V": 11.58, "PBE0-D3(BJ)": 11.6, "r²SCAN-D4": 11.7, "B2GP-PLYP-D3(BJ)": 11.68, "CCSD(T)": 11.67}], "agreement": {"margin": 0.05, "all methods": {"on_each_member's_sign": {"agree": 3, "disagree": 0}, "on_each_pair's_order": {"agree": 3, "disagree": 0}}, "PBE0-D3(BJ) against ωB97M-V": {"on_each_member's_sign": {"agree": 3, "disagree": 0}, "on_each_pair's_order": {"agree": 3, "disagree": 0}, "mean_difference": 0.02, "mean_absolute_difference_as_percent_of_the_mean_size": 0.2, "mean_absolute_difference_in_changes_between_members_as_percent_of_their_mean_size": 0.0}, "r²SCAN-D4 against ωB97M-V": {"on_each_member's_sign": {"agree": 3, "disagree": 0}, "on_each_pair's_order": {"agree": 3, "disagree": 0}, "mean_difference": 0.123, "mean_absolute_difference_as_percent_of_the_mean_size": 1.1, "mean_absolute_difference_in_changes_between_members_as_percent_of_their_mean_size": 3.3}, "B2GP-PLYP-D3(BJ) against ωB97M-V": {"on_each_member's_sign": {"agree": 3, "disagree": 0}, "on_each_pair's_order": {"agree": 3, "disagree": 0}, "mean_difference": 0.103, "mean_absolute_difference_as_percent_of_the_mean_size": 0.9, "mean_absolute_difference_in_changes_between_members_as_percent_of_their_mean_size": 3.3}, "CCSD(T) against ωB97M-V": {"on_each_member's_sign": {"agree": 3, "disagree": 0}, "on_each_pair's_order": {"agree": 3, "disagree": 0}, "mean_difference": 0.0733, "mean_absolute_difference_as_percent_of_the_mean_size": 0.6, "mean_absolute_difference_in_changes_between_members_as_percent_of_their_mean_size": 10.0}}}, {"quantity": "the threshold at 0 K of dissociative attachment, with the electron on what remains, in eV", "methods_and_checks": ["A threshold is the least energy that an electron has to bring for the parts at rest, with no barrier or resonance calculated, and a negative one means that the step gives out energy. Single points in PySCF, in a triple-zeta basis with diffuse functions (quadruple zeta for CCSD(T)), on ωB97X-D3(BJ) structures, with a shared spin–orbit shift and, unless the value is vertical, zero-point energy. A member may never have been made. Each ion has the lowest form that any start reached. Other isomers weren't searched for, and may lie lower. Thresholds of attachment aren't checked against measurements."], "members": [{"member": "e⁻ + IrCl2Br → IrCl2⁻ + Br", "ωB97M-V": -1.23, "PBE0-D3(BJ)": -0.81, "r²SCAN-D4": -0.59, "B2GP-PLYP-D3(BJ)": -0.96, "CCSD(T)": -1.1}, {"member": "e⁻ + IrClBr2 → IrClBr⁻ + Br", "ωB97M-V": -1.3, "PBE0-D3(BJ)": -0.84, "r²SCAN-D4": -0.62, "B2GP-PLYP-D3(BJ)": -0.97, "CCSD(T)": -1.13}, {"member": "e⁻ + IrBr3 → IrBr2⁻ + Br", "ωB97M-V": -1.35, "PBE0-D3(BJ)": -0.87, "r²SCAN-D4": -0.63, "B2GP-PLYP-D3(BJ)": -0.98, "CCSD(T)": -1.16}], "agreement": {"margin": 0.05, "all methods": {"on_each_member's_sign": {"agree": 3, "disagree": 0}, "on_each_pair's_order": {"agree": 0, "disagree": 0, "too_close_to_tell": 3}}, "PBE0-D3(BJ) against ωB97M-V": {"on_each_member's_sign": {"agree": 3, "disagree": 0}, "on_each_pair's_order": {"agree": 1, "disagree": 0, "too_close_to_tell": 2}, "mean_difference": 0.453, "mean_absolute_difference_as_percent_of_the_mean_size": 35.1, "mean_absolute_difference_in_changes_between_members_as_percent_of_their_mean_size": 50.0}, "r²SCAN-D4 against ωB97M-V": {"on_each_member's_sign": {"agree": 3, "disagree": 0}, "on_each_pair's_order": {"agree": 0, "disagree": 0, "too_close_to_tell": 3}, "mean_difference": 0.68, "mean_absolute_difference_as_percent_of_the_mean_size": 52.6, "mean_absolute_difference_in_changes_between_members_as_percent_of_their_mean_size": 66.7}, "B2GP-PLYP-D3(BJ) against ωB97M-V": {"on_each_member's_sign": {"agree": 3, "disagree": 0}, "on_each_pair's_order": {"agree": 0, "disagree": 0, "too_close_to_tell": 3}, "mean_difference": 0.323, "mean_absolute_difference_as_percent_of_the_mean_size": 25.0, "mean_absolute_difference_in_changes_between_members_as_percent_of_their_mean_size": 83.3}, "CCSD(T) against ωB97M-V": {"on_each_member's_sign": {"agree": 3, "disagree": 0}, "on_each_pair's_order": {"agree": 1, "disagree": 0, "too_close_to_tell": 2}, "mean_difference": 0.163, "mean_absolute_difference_as_percent_of_the_mean_size": 12.6, "mean_absolute_difference_in_changes_between_members_as_percent_of_their_mean_size": 50.0}}}]}